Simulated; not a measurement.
{"formula": "Nd3GaO6", "space_group": "Cmc2_1", "property": "dielectric response", "method": {"name": "r²SCAN perturbation theory, at 0 K", "program": "our DFT code", "known_error": "In our tests against measurements, in r²SCAN, electronic permittivities of main-group and closed-shell compounds were typically 4% too high (65 crystals), and static ones under 20 were 4% off (85, mostly measured at room temperature); in oxides with 4f in the core, three electronic ones were within 7% and four static ones under 30 were 1 to 22% off."}, "notes": ["The indices and the reflectance, at normal incidence, hold well below the gap and above the vibrations, and the polarisability is by Clausius and Mossotti's relation. A single permittivity is a mean over directions, and the single index and the reflectance follow from the mean electronic permittivity. The principal indices are listed lowest first, and the birefringence is their spread.", "Tensors have x along a and y in the plane of a and b, and a Born tensor is that of the atom at its site's listed position, with a row for each direction of the field. An element's sites are numbered in the structure's order.", "The listed frequencies are harmonic, at Γ and transverse, with each degenerate set given once. Stability away from Γ wasn't calculated.", "The static permittivity is for a cell that keeps its shape, so it leaves out any part from a piezoelectric strain.", "The remaining notes are on the crystal's structure and ground state.", "Nd is calculated as trivalent, with its 4f electrons held in the core, so their moment and levels are left out. Its PAW file is pslibrary's, regenerated with an added f projector that was set by agreement with VASP.", "The gap in r²SCAN is usually too narrow, but the 4f levels that are left out, above all Pr's and Tb's, can really lie inside a wide gap, and make the real one narrower still."], "values": {"static_permittivity": 14.2, "electronic_permittivity": 4.0, "ionic_permittivity": 10.2, "refractive_index": 2.0, "principal_refractive_indices": [1.987, 1.994, 2.019], "birefringence": 0.031, "reflectance_below_the_gap": 0.111, "electronic_polarisability_Å3_per_formula_unit": 17.8, "static_permittivity_tensor": [[14.9, 0, 0], [0, 14.0, 0], [0, 0, 13.8]], "electronic_permittivity_tensor": [[3.98, 0, 0], [0, 3.95, 0], [0, 0, 4.07]], "born_charges_e": [{"site": "Nd1", "mean": 3.85, "tensor": [[3.77, 0, 0], [0, 3.79, -0.18], [0, -0.12, 4.01]]}, {"site": "Nd2", "mean": 3.95, "tensor": [[4.04, 0.36, 0.21], [0.28, 3.92, -0.04], [0.14, -0.06, 3.89]]}, {"site": "Ga", "mean": 2.67, "tensor": [[2.44, 0, 0], [0, 2.58, -0.1], [0, 0.01, 2.99]]}, {"site": "O1", "mean": -2.36, "tensor": [[-2.07, 0, 0], [0, -2.22, 0], [0, -0.06, -2.81]]}, {"site": "O2", "mean": -2.25, "tensor": [[-2.26, 0, 0], [0, -2.5, 0.16], [0, 0.21, -2.01]]}, {"site": "O3", "mean": -2.33, "tensor": [[-2.3, 0.28, 0.05], [0.35, -2.52, -0.26], [0.17, -0.26, -2.18]]}, {"site": "O4", "mean": -2.57, "tensor": [[-2.67, -0.09, -0.19], [-0.05, -2.23, -0.16], [-0.12, -0.12, -2.8]]}], "infrared_active_frequencies_cm-1": [99, 108, 112, 113, 125, 131, 134, 154, 160, 170, 178, 189, 190, 216, 226, 233, 233, 237, 298, 300, 307, 312, 319, 326, 330, 333, 333, 341, 386, 390, 402, 405, 428, 473, 501, 532, 545, 553, 553, 568, 595, 617, 631, 652], "permittivity_that_each_adds": [0.04, 0.02, 0.21, 0.06, 0.0, 0.0, 0.02, 1.27, 0.02, 1.08, 0.92, 0.0, 0.0, 0.11, 0.04, 0.0, 0.0, 0.0, 1.11, 0.25, 1.62, 0.0, 0.48, 0.32, 0.59, 0.29, 0.64, 0.11, 0.4, 0.08, 0.05, 0.07, 0.03, 0.0, 0.0, 0.0, 0.13, 0.01, 0.0, 0.14, 0.11, 0.0, 0.0, 0.0], "other_optical_frequencies_cm-1": [70, 116, 136, 145, 171, 224, 274, 335, 354, 369, 407, 533, 587], "highest_polar_longitudinal_frequency_cm-1": 658}, "structure": {"cell": {"a": 9.224, "b": 11.56, "c": 5.605}, "sites": [["Nd", "4a", 0, 0.1041, 0], ["Nd", "8b", 0.1927, 0.3938, 0.0438], ["Ga", "4a", 0, 0.3081, 0.5778], ["O", "4a", 0, 0.285, 0.2524], ["O", "4a", 0, 0.4577, 0.7074], ["O", "8b", 0.1537, 0.2398, 0.7441], ["O", "8b", 0.1594, 0.0131, 0.2738]], "relaxed_in": "r²SCAN", "starting_structure": "a measured one from the Crystallography Open Database"}, "ground_state": {"method": "r²SCAN", "program": "our DFT code", "energy_above_hull_meV_per_atom": 0, "magnetic_order_without_4f_moments": "none"}, "notes_on_the_results": {"notes": ["Of the 10.2 that the ions add to the mean permittivity, 1.62 comes from the vibration at 307 cm⁻¹ (kinetic energy 81% O and 12% Ga), 1.27 from that at 154 cm⁻¹ (41% Ga, 36% Nd and 23% O) and 1.11 from that at 298 cm⁻¹ (86% O and 11% Ga). The lowest vibration that adds 0.1 or more is at 112 cm⁻¹ (93% Nd), and adds 0.21. The polar vibrations' mean frequency, weighted by what each adds and taken over inverse squares, is 222 cm⁻¹.", "The lowest optical vibration's kinetic energy is 80% Nd and 13% Ga, and the highest one's 96% O."]}, "run_times": {"this_property": ["Our DFT code, r²SCAN DFPT Γ-point phonons, permittivity and Born charges with their ground state (20 atoms, 36 k-points, 96-point k-mesh for the field's response in a reduced basis): 8.2 min on 16 vCPUs (AMD EPYC)."]}}